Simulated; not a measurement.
{"fragment": "I", "formula": "I", "covered_by": "CO*, 12 in the cell, or 9.7 a nm²", "face": "tetragonal MoSi₂(112)", "about": "Part of a network of reactions for the thermal atomic layer deposition of MoSi2 on itself. The slab was cut from the crystal at rev-vdW-DF2's lattice (a = 3.215, c = 7.867 Å), and is 8.3 Å thick, with its lowest 57% of atoms held and Si outermost. In rev-vdW-DF2 it had the lowest surface energy of 19 endings of 9 low-index faces that aren't polar, each in its smallest cell, at chemical potentials midway between those of the film's equilibria with its two neighbouring solids. In rev-vdW-DF2's tests of this slab with Cl, CO and an adatom, a finer k-mesh than the energies' moved an energy of adsorption by up to 0.02 eV (1.8%), a wider cell (where the site was the same) by 0.03 eV (2.3%), and more held layers by 0.09 eV (7.4%), where the percentages are of those energies' mean size. Its outer atoms shift off their symmetric places, in patterns that lie within 0.02 eV a cell of one another. The film is taken to be this form of the crystal, though it may grow in another, or be amorphous.", "method": "Plane-wave PAW DFT in our DFT code. rev-vdW-DF2 made the structures and vibrations, from starts that learned potentials proposed, and r²SCAN+rVV10, optB88-vdW and RPBE are single points on those structures. optB88-vdW is close kin to rev-vdW-DF2, so their agreement shows little. RPBE has no dispersion, so it binds large fragments too weakly, to the slab and to each other. A star marks what is adsorbed. Energies are electronic, with no zero-point energy unless they say so. PET-MAD ran with D3 dispersion. The slab is Mo24Si60, with its lowest 48 atoms held, in a cell of 1.24 nm² by 25 Å, with a dipole correction. Its k-mesh is 2×2 shifted for structures and 3×3 for energies, which are extrapolated from a Gaussian smearing of 0.2 eV. Each energy had a search for lower electronic states. rev-vdW-DF2's also tested for a magnet, and the other methods have spin only where it found one. In a bond or a structure the slab's atoms are marked (s) and the layer's (l), and z is from the slab's highest atom under the layer alone. Atoms count as bonded within 1.22 times the sum of their covalent radii plus 0.1 Å, and hollows of different stacking aren't told apart. Wavenumbers are with the slab held still, so by the reduced mass the stretch of a bond to one of its atoms is too low, by up to about half where that atom is much the lighter. The layer is held still too, so the stretch of a heavy atom's bond to one of its light atoms can be several times too low. The layer's copies are spectators, and whatever the equation names is added to them. Every structure has that same count, which stay whole on the slab but are arranged anew, and its energy is taken against the layer alone, as its own search arranged it, which needn't be the lowest way. What is added can squeeze the spectators into the rest of a small cell, which can cost more than on a wide face at this coverage. Only a metal atom that is added, bare or in a complex, may bond to spectators, and not if one of its ligands is their like. Any other bond to one counts as another species, and so as another step. Whether such a layer would form, or last at a process's temperature, isn't tested here.", "the_layer_alone_in_rev-vdW-DF2": {"copies_by_their_bonds": {"C to 2 Si": 5, "C to 1 Mo": 3, "C to 1 Mo and 1 Si": 2, "C to 2 Si; O to 1 Si": 1, "C to 1 Si": 1}, "it_rebuilds_the_face": "It moves atoms of the slab by up to about 1.7 Å."}, "known_errors": ["Against 9 binding energies of H, O and small molecules on Ru, Rh and Ir, derived from measurements, the mean absolute error was 0.33 eV (29% of the mean size) in rev-vdW-DF2, 0.49 (43%) in r²SCAN+rVV10, 0.33 (29%) in optB88-vdW and 0.29 (25%) in RPBE. In rev-vdW-DF2, all of them were too strong. RPBE's error is mostly that of NH₃ and two alkanes, which it binds too weakly or not at all. In rev-vdW-DF2, 7 differences between them of over 0.2 eV (0.61 on average) were 25% off, and 100% had the right sign. So rev-vdW-DF2 missed our pass mark (0.2 eV and 25%, with differences under 50% off and 85% right in sign). Trends between faces are barely tested. No measured case had a halogen, a precursor or a large ligand, or was on Mo or a compound.", "That check is of clean faces. Among spectators only two values were checked, water's binding among O on Ru and CO's barrier to burning among O on Rh (with 0.44 of a layer, against the measured 0.5), and the mean absolute error was 0.18 eV (20% of the mean size) in rev-vdW-DF2, 0.33 (37%) in r²SCAN+rVV10, 0.18 (21%) in optB88-vdW and 0.27 (30%) in RPBE. These are too few for a pass.", "A lower arrangement may exist. A fragment that is no step's reactant has seldom had such a start.", "Of 161 random states and tops on covered faces, a search twice as long from another seed found one lower by over 0.1 eV for 29 (18%), by 1.12 eV at most, and only a higher one for 25. It found one for 1 of the 2 that had none.", "In 14 random cases with no spin in the narrower cells, VASP's r²SCAN+rVV10 gave the saddles' heights over their two ends within 0.008 eV of this program's on average (1.0% of their mean size), and 0.04 eV at worst."], "search": "The learned potential PET-MAD relaxed 118 starts, and then 64 changes to the lowest. Some were set aside, as two spectators came within bonding distance (24 starts); a spectator rose out of contact with the slab (3 starts); one of the slab's atoms left its site (3 starts); it bonded to a spectator (2 starts). Another learned potential relaxed the lowest again. DFT relaxed 4 of the proposed structures.", "reaction": "I(g) → I*", "its_energy_eV": {"covered": {"r²SCAN+rVV10": -2.76, "optB88-vdW": -2.93, "RPBE": -1.69, "signs": "agree"}, "clean": {"rev-vdW-DF2": -2.72, "r²SCAN+rVV10": -2.79, "optB88-vdW": -2.73, "RPBE": -2.32}}, "rise_from_the_clean_face_eV": {"r²SCAN+rVV10": 0.03, "optB88-vdW": -0.2, "RPBE": 0.63, "signs": "differ"}, "in_rev-vdW-DF2": {"bonded": "I to 1 Si", "bonded_on_the_clean_face": "I to 1 Si", "bonds_to_the_slab_Å": {"I1–Si(s)": [2.45]}, "bader_charge_e": -0.39, "work_function_eV": {"the_layer_alone": 6.0, "with_it": 5.4}, "to_the_nearest_spectators_Å": ["I1–O(l) 3.42", "I1–O(l) 3.50", "I1–O(l) 3.57"], "structure_Å": "I1 0.00 0.00 2.68; Si(s) -0.40 0.88 0.43; O(l) -0.91 -3.05 1.45; O(l) 2.28 -2.36 1.47; O(l) 2.46 2.16 1.26"}, "doubts": ["Some of these results are doubtful; see the notes after them."], "notes_on_the_results": {"doubts": ["I*, with the layer, moves an atom of the slab by about 1.88 Å, so it doesn't simply lie on the face as that was cut.", "In rev-vdW-DF2 2 of 4 starts of I* didn't stay as they were. The lowest of those bonded to a spectator, or changed or pushed off one, 0.80 eV below the given state, which may be short-lived."]}, "run_times": ["a search for a fragment's layers with the learned potential PET-MAD (128 atoms): 5,764 s on 16 vCPUs (AMD EPYC).", "anneals by molecular dynamics, and relaxations with a learned potential, and not DFT (108 atoms): 107 s on one shared H100.", "relaxations with a learned potential, and not DFT, 2 runs (108 to 109 atoms): 2 to 5 s each on one shared H100.", "rev-vdW-DF2 relaxation of a slab in our DFT code, 9 runs (108 to 109 atoms): 135 to 353 s each on 16 vCPUs (AMD EPYC, Intel Xeon).", "rev-vdW-DF2 single point on a slab in our DFT code, with a search for lower electronic states, 3 runs (108 to 109 atoms): 59 to 823 s each on 16 vCPUs (AMD EPYC, Intel Xeon).", "a search for a fragment's poses with the learned potential PET-MAD (85 atoms): 69 s on 16 vCPUs (AMD EPYC).", "a search for a fragment's poses among spectators with the learned potential PET-MAD (109 atoms): 788 s on 16 vCPUs (Intel Xeon).", "r²SCAN+rVV10 single point on a slab in our DFT code, with a search for lower electronic states, 2 runs (108 to 109 atoms): 187 to 335 s each on 16 vCPUs (AMD EPYC, Intel Xeon).", "optB88-vdW single point on a slab in our DFT code, with a search for lower electronic states, 2 runs (108 to 109 atoms): 57 to 155 s each on 16 vCPUs (AMD EPYC, Intel Xeon).", "RPBE single point on a slab in our DFT code, with a search for lower electronic states, 2 runs (108 to 109 atoms): 37 to 50 s each on 16 vCPUs (AMD EPYC).", "rev-vdW-DF2 force constants of an adsorbate by finite differences in our DFT code (109 atoms): 181 s on 16 vCPUs (Intel Xeon)."]}